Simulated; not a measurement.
{"formula": "PbCrOsO6", "space_group": "P312", "property": "relaxed structure and formation energy", "method": {"name": "r²SCAN", "program": "dft", "known_error": "On oxides and halides in our tests, it missed measured formation enthalpies by 0.07 eV per atom and volumes by 1% on average. Its competing phases and elements may have used any of our builds. Put on one zero, their energies agreed within 0.13 meV per atom in nine of ten, but about one magnetic run in fifty ended in another state."}, "notes": ["A learned potential took the relaxation's first steps, and DFT finished it. No distortion of lower symmetry was looked for, except any that an order of spins or orbitals brings, so the crystal may be unstable against one.", "The values with spin–orbit coupling rest on a further run, with no atom moved and the spins started along c. All the others leave it out. In our tests on four compounds of Pb, formation energies lay 0.12 eV per atom below measured enthalpies on average without the coupling, and 0.03 below with it.", "In our tests the cohesive energies of 22 transition metals missed by 0.4 eV per atom on average, and a compound carries its elements' errors in proportion.", "Without spin–orbit coupling, which lowers free atoms of Tl, Pb, Bi and Po, the cohesive energy is too high.", "Our list of phases has no other structure of this formula, so none was compared.", "Its gap is called direct or indirect in the zone of the magnetic cell, which is twice as large as the crystal's primitive cell and folds its bands.", "Its two gaps alone don't show whether spin–orbit coupling has inverted the bands.", "The magnetic orders were compared without spin–orbit coupling, which is strong on Os, and can change which is lowest.", "r²SCAN can choose the wrong magnetic order, or give one to a crystal that really has none."], "caution": "Some of these results are doubtful; see the notes after them.", "structure": {"cell": {"a": 5.142, "c": 5.17}, "sites": [["Pb", "1a", 0, 0, 0], ["Cr", "1d", "1/3", "2/3", 0.5], ["Os", "1f", "2/3", "1/3", 0.5], ["O", "6l", 0.3895, 0.0042, 0.7055]], "relaxed_in": "r²SCAN", "before_relaxation": {"source": "a calculated one from the Alexandria database", "space_group": "P312", "cell": {"a": 5.241, "c": 5.201}, "sites": [["Pb", "1a", 0, 0, 0], ["Cr", "1d", "1/3", "2/3", 0.5], ["Os", "1f", "2/3", "1/3", 0.5], ["O", "6l", 0.388, 0.0121, 0.7069]]}}, "values": {"formation_energy_eV_per_atom": -1.512, "energy_above_hull_meV_per_atom": 53, "cohesive_energy_eV_per_atom": 5.01, "band_gap_eV": 0.16, "gap_is_direct": true, "least_direct_gap_eV": 0.16, "density_g_per_cm3": 7.65, "volume_Å3_per_atom": 13.15, "magnetic_order": "antiferromagnetic", "kind_of_order_is_decided_in_this_method": true, "net_moment_μB_per_formula_unit": 0.0, "formation_energy_with_spin_orbit_eV_per_atom": -1.476, "band_gap_with_spin_orbit_eV": 0.08, "dimensions_of_bonding": 3, "is_polar": false, "nearest_neighbours_Å": {"Os–O": 1.9, "Cr–O": 1.93, "Pb–O": 2.51}, "neighbours": {"Pb": "6 O at 2.51 Å [PbO₆ octahedron, angles 87 to 94°]", "Cr": "6 O at 1.93 Å [CrO₆ octahedron, angles 78 to 99°]", "Os": "6 O at 1.90 Å [OsO₆ octahedron, angles 79 to 99°]", "O": "1 Os at 1.90 Å, 1 Cr at 1.93 Å (Os–O–Cr 102°) and 1 Pb at 2.51 Å"}, "shortest_distances_of_other_pairs_Å": {"Cr–Os": 2.97, "Pb–Cr": 3.94, "Pb–Os": 3.94}, "lowest_mixture_of_other_formulas": [{"formula": "PbCrO4", "space_group": "P2_1/c", "share_of_atoms": 0.4, "formation_energy_eV_per_atom": -1.765, "structure_is_from": "the Materials Project"}, {"formula": "PbOs2O6", "space_group": "R-3m", "share_of_atoms": 0.4, "formation_energy_eV_per_atom": -1.209, "structure_is_by_analogy": true}, {"formula": "Cr2OsO6", "space_group": "P4_2/mnm", "share_of_atoms": 0.2, "formation_energy_eV_per_atom": -1.879, "structure_is_from": "our own calculations"}], "energy_above_that_mixture_meV_per_atom": 53}, "notes_on_the_results": {"notes": ["The hull is built from a list of measured and predicted phases of these elements, in the same method. Most of those were relaxed by a learned potential and then loosely by DFT, which in a few left the potential's cell as it was. Where a further search of such a phase's structure and magnetic order ended lower and lowers the hull, that result counts.", "Through its 6 O, Pb shares corners with 6 Cr and 6 Os. Through its 6 O, Cr shares edges with 3 Os, and corners with 6 Pb. Through its 6 O, Os shares edges with 3 Cr, and corners with 6 Pb.", "The formation energy is relative to fcc Pb, antiferromagnetic bcc Cr, hcp Os and O₂ molecules.", "Without a U, the gap in r²SCAN of a compound with moments on an open d shell can be several times too narrow."]}, "run_times": {"relaxation_and_ground_state": ["The learned potential PET-OMat, first guess at the structure, which DFT may not use (9 atoms): 7 s on 4 vCPUs (AMD EPYC).", "r²SCAN single point, 12 runs: from 11 s (9 atoms, 6×6×6 k-mesh, light settings) to 20 s (18 atoms, 75 k-points, spin-polarised, light settings) on 4 vCPUs (Intel Xeon), summing to 3.2 min.", "r²SCAN single point, 9 runs (spin-polarised): from 6 s (18 atoms, 96 k-points, light settings) to 75 s (18 atoms, 500 k-points) on 16 vCPUs, summing to 2.8 min.", "r²SCAN relaxation, 3 runs: from 13 s (9 atoms, 448 k-points, 7 steps) to 67 s (18 atoms, 150 k-points, spin-polarised, 10 steps) on 16 vCPUs (Intel Xeon), summing to 94 s.", "r²SCAN single point with band energies, 3 runs (18 atoms, 500 k-points, spin-polarised): from 25 s (bands at 19 k-points) to 34 s (bands at 74 k-points) on 16 vCPUs (Intel Xeon), summing to 87 s.", "r²SCAN single point with band energies (18 atoms, 75 k-points, bands at 10 k-points, spin-polarised): 26 s on 4 vCPUs (Intel Xeon).", "r²SCAN+SOC single point with band energies, 2 runs (18 atoms, 75 k-points): 11 s (with a search for the band edges over many further k-points) and 12 s (bands at 10 k-points) on 16 vCPUs (AMD EPYC).", "Together these used 1.9 vCPU-hours."]}}